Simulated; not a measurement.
{"formula": "Ba2Ga2Al3", "space_group": "C2/m", "property": "plasma frequency and Fermi velocity", "method": {"name": "r²SCAN", "program": "The DFT code and BoltzTraP2 26.3.1", "known_error": "In our tests on 28 metals, its plasma frequencies missed the measured ones by 13% in the median and were mostly too high, most of all in the magnets Fe and FeSn, at 1.7 and 2.6 times the measured."}, "notes": ["BoltzTraP2 interpolated the bands from 2341 irreducible k-points. The sums over the Fermi surface are at 300 K, without spin–orbit coupling. The plasma frequency is Drude's, unscreened. All electrons are taken to have one mean free path λ, which isn't calculated. Correlations that make electrons heavier are left out."], "structure": {"cell": {"a": 12.929, "b": 4.285, "c": 7.19, "beta": 101.04}, "sites": [["Ba", "4i", 0.3245, 0, 0.2653], ["Ga", "4i", 0.3963, 0, 0.8107], ["Al", "2a", 0, 0, 0], ["Al", "4i", 0.0569, 0, 0.3686]], "relaxed_in": "r²SCAN", "starting_structure": "a calculated one from the Alexandria database"}, "values": {"plasma_frequency_eV": 3.1, "rms_fermi_velocity_1e5_m_per_s": 5.1, "resistivity_times_mean_free_path_1e-16_ohm_m2": 27.4, "lowest_plasma_frequency_eV": 1.97, "highest_plasma_frequency_eV": 3.83, "resistivity_times_mean_free_path_along_best_axis_1e-16_ohm_m2": 18.9, "resistivity_times_mean_free_path_along_worst_axis_1e-16_ohm_m2": 57.2}, "ground_state": {"method": "r²SCAN", "program": "dft", "energy_above_hull_meV_per_atom": 77, "magnetic_order": "none"}, "notes_on_the_results": {"notes": ["The plasma frequency is 3.83 eV along b, 3.20 normal to the ab plane and 1.97 along a, with a root mean square of 3.10. On their own k-mesh, these sums have 0.39 states per eV and atom at the Fermi level.", "The resistivity times λ is 18.9 × 10⁻¹⁶ Ω m² along b, 25.6 at 4° from the normal to the ab plane and 57.2 at 4° from a, with a harmonic mean of 27.4."]}, "run_times": {"this_property": ["r²SCAN single point with band energies, 7 runs (7 atoms, 240 k-points): from 7 s (bands at 121 k-points) to 22 s (bands at 2,341 k-points) on 16 vCPUs, summing to 81 s.", "BoltzTraP2, band interpolation and Boltzmann transport, 4 runs (7 atoms, 4 bands): from 3 s (121 irreducible k-points) to 28 s (2,341 irreducible k-points) on 4 vCPUs (AMD EPYC), summing to 41 s.", "Together these used 24 vCPU-minutes."]}}